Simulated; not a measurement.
{"formula": "Na3Tl3HgCl8", "space_group": "R-3m", "property": "band gap", "method": {"name": "HSE06, without phonons or spin–orbit coupling, but for the values that name the coupling", "program": "dft", "known_error": "In our tests on 150 semiconductors to which it gave 1 to 4 eV, HSE06 missed the measured gap by 0.3 eV on average, and was up to about 1 eV too narrow in ionic ones."}, "notes": ["The change that spin–orbit coupling makes to the gap is from HSE06 made self-consistent with it.", "In our tests on five halides of Tl or Pb, HSE06's gap with the coupling was 0.4 to 1.0 eV narrower than the measured one.", "Coordinates of k are in the reciprocal axes of the conventional cell."], "structure": {"cell": {"a": 8.053, "c": 22.14}, "sites": [["Na", "9d", 0.5, 0, 0.5], ["Tl", "9e", 0.5, 0, 0], ["Hg", "3b", 0, 0, 0.5], ["Cl", "6c", 0, 0, 0.2361], ["Cl", "18h", 0.1612, 0.8388, 0.5677]], "relaxed_in": "r²SCAN+rVV10", "starting_structure": "a calculated one from the Alexandria database"}, "values": {"band_gap_eV": 3.56, "gap_type": "indirect", "valence_top_at": "zone-boundary point k = (0, 0, 1.5)", "conduction_bottom_at": "Γ", "least_direct_gap_eV": 3.71, "least_direct_gap_at": "zone-boundary point k = (0, 0, 1.5)", "band_gap_with_spin_orbit_eV": 3.56, "least_direct_gap_with_spin_orbit_eV": 3.7}, "ground_state": {"method": "r²SCAN+rVV10", "program": "dft", "energy_above_hull_meV_per_atom": 43, "band_gap_eV": 2.81, "band_gap_with_spin_orbit_eV": 2.81, "magnetic_order": "none"}, "run_times": {"this_property": ["HSE06 single point with band energies (15 atoms, 25 k-points, bands at 3 k-points): 30 s on 16 vCPUs (Intel Xeon).", "HSE06 single point (15 atoms, 2×2×2 k-mesh): 13 s on 16 vCPUs (Intel Xeon).", "HSE06+SOC single point (15 atoms, 2×2×2 k-mesh): 43 s on 16 vCPUs (Intel Xeon).", "Together these used 23 vCPU-minutes."]}}